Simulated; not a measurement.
{"formula": "NbPd4Pt4", "space_group": "I4/mmm", "property": "plasma frequency and Fermi velocity", "method": {"name": "r²SCAN", "program": "The DFT code and BoltzTraP2 26.3.1", "known_error": "In our tests on 28 metals, its plasma frequencies missed the measured ones by 13% in the median and were mostly too high, most of all in the magnets Fe and FeSn, at 1.7 and 2.6 times the measured."}, "notes": ["BoltzTraP2 interpolated the bands from 357 irreducible k-points. The sums over the Fermi surface are at 300 K, without spin–orbit coupling. The plasma frequency is Drude's, unscreened. All electrons are taken to have one mean free path λ, which isn't calculated. Correlations that make electrons heavier are left out."], "values": {"plasma_frequency_eV": 4.95, "rms_fermi_velocity_1e5_m_per_s": 3.84, "resistivity_times_mean_free_path_1e-16_ohm_m2": 9.18, "lowest_plasma_frequency_eV": 4.41, "highest_plasma_frequency_eV": 5.2, "resistivity_times_mean_free_path_along_best_axis_1e-16_ohm_m2": 8.66, "resistivity_times_mean_free_path_along_worst_axis_1e-16_ohm_m2": 10.4}, "structure": {"cell": {"a": 8.329, "c": 3.961}, "sites": [["Nb", "2a", 0, 0, 0], ["Pd", "8i", 0.3304, 0, 0], ["Pt", "8h", 0.3365, 0.3365, 0]], "relaxed_in": "r²SCAN", "starting_structure": "a calculated one from the Alexandria database"}, "ground_state": {"method": "r²SCAN", "program": "dft", "energy_above_hull_meV_per_atom": 0, "magnetic_order": "none"}, "notes_on_the_results": {"notes": ["The plasma frequency is 5.20 eV in the ab plane and 4.41 along c, with a root mean square of 4.95. On their own k-mesh, these sums have 0.97 states per eV and atom at the Fermi level.", "The resistivity times λ is 8.66 × 10⁻¹⁶ Ω m² in the ab plane and 10.4 along c, with a harmonic mean of 9.18."]}, "run_times": {"this_property": ["r²SCAN single point with band energies (9 atoms, 320 k-points, bands at 78 k-points): 17 s on 4 vCPUs (AMD EPYC).", "r²SCAN single point with band energies, 4 runs (9 atoms, 320 k-points): from 9 s (bands at 159 k-points) to 17 s (bands at 320 k-points) on 16 vCPUs (AMD EPYC), summing to 56 s.", "BoltzTraP2, band interpolation and Boltzmann transport, 3 runs (9 atoms, 7 bands): from 9 s (159 irreducible k-points) to 10 s (78 irreducible k-points) on 4 vCPUs (AMD EPYC), summing to 28 s.", "Together these used 18 vCPU-minutes."]}}